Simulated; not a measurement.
{"formula": "Y2Cu3Si", "space_group": "Fmmm", "property": "electric field gradients and quadrupole couplings", "method": {"name": "r²SCAN", "program": "dft", "known_error": "In our tests on 74 crystals, 83 quadrupole couplings of various elements lay typically 10% from the measured ones, and within 25% four times in five, though small ones can be far off."}, "notes": ["The gradients are for atoms at rest. Vzz is the tensor's principal value of largest size. A coupling is the size of eQVzz/h, for the isotope's tabulated quadrupole moment Q (Stone, IAEA, INDC(NDS)-0833, 2021). A site's number counts its element's sites in the structure's order."], "caution": "Some of these results are doubtful; see the notes after them.", "values": {"sites": {"Y1": {"Vzz_1e21_V_per_m2": -3.35, "asymmetry": 0.62}, "Y2": {"Vzz_1e21_V_per_m2": -2.45, "asymmetry": 0.74}, "Cu1": {"Vzz_1e21_V_per_m2": 7.16, "asymmetry": 0.18, "Vzz_axis": "along a", "isotope": "63Cu", "quadrupole_coupling_size_MHz": 38.1, "highest_NQR_line_MHz": 19.1}, "Cu2": {"Vzz_1e21_V_per_m2": 7.19, "asymmetry": 0.23, "Vzz_axis": "along a", "isotope": "63Cu", "quadrupole_coupling_size_MHz": 38.2, "highest_NQR_line_MHz": 19.3}, "Si": {"Vzz_1e21_V_per_m2": 1.36, "asymmetry": 0.01}}}, "structure": {"cell": {"a": 7.318, "b": 8.388, "c": 14.402}, "sites": [["Y", "8f", 0.25, 0.25, 0.25], ["Y", "8g", 0.2389, 0, 0], ["Cu", "8i", 0, 0, 0.1699], ["Cu", "16m", 0, 0.2444, 0.4154], ["Si", "8i", 0, 0, 0.3353]], "relaxed_in": "r²SCAN", "starting_structure": "a calculated one from the Alexandria database"}, "ground_state": {"method": "r²SCAN", "program": "dft", "energy_above_hull_meV_per_atom": 42, "magnetic_order": "none"}, "notes_on_the_results": {"notes": ["By Löwdin's projections, Cu1's d orbitals hold 9.72 electrons, and dxy + dx²−y² − (dxz + dyz)/2 − dz² is −0.04, with z along the axis of Vzz; Cu2's d orbitals hold 9.71 electrons, and dxy + dx²−y² − (dxz + dyz)/2 − dz² is −0.02, with z along the axis of Vzz. These counts move charge from anions to cations, so they compare only between sites with like neighbours, and to about 0.03 electron. A positive imbalance makes Vzz more positive, but uneven p orbitals, which aren't counted, often outweigh it.", "At Y1, Y2 and Si, a coarser mesh of k-points may change the gradient by up to a quarter, or by 0.04 × 10²¹ V/m² where it is small."]}, "run_times": {"this_property": ["r²SCAN single point with electric field gradients (12 atoms, 972 k-points): 20 s on 16 vCPUs (AMD EPYC).", "r²SCAN single point with electric field gradients (12 atoms, 384 k-points): 33 s on 4 vCPUs (AMD EPYC).", "r²SCAN single point (12 atoms, 384 k-points): 49 s on 4 vCPUs (AMD EPYC).", "Together these used 11 vCPU-minutes."]}}